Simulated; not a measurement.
{"material": "monolayer WSi₂N₄ on Sb(0001)", "family": "contacts to monolayer semiconductors", "design": {"channel": "WSi2N4", "contact": "Sb", "face": null}, "system": "monolayer WSi₂N₄ on Sb(0001)", "channel": "WSi₂N₄", "contact": "Sb", "contact_structure": "arsenic type", "contact_face": "(0001)", "method": "One unstrained sheet on a slab of the contact, relaxed in r²SCAN+rVV10 by our DFT code, with 0.1 eV of Gaussian smearing, from a structure that the learned potential PET-MAD had chosen and relaxed. The free sheet's HSE06 band edges, with spin–orbit shifts from r²SCAN in VASP, are placed by the electrostatic potential at the sheet's innermost atoms. The values are the cells' weighted mean.", "check_against_measurements": {"summary": "Against published spectra of 18 monolayers on clean conductors (such as those of Bruix et al.), hole barriers were 0.20 eV off (root mean square, and 0.64 at worst), and the change from one channel to another 0.13 eV off, while three monolayer transistors' electron barriers (Xing et al. and Liu et al.) were 0.16 to 0.63 eV under the calculated ones. The change from one contact to another is much less sure: in those spectra it was 0.23 eV off, no better than predicting no change (0.20), and in devices, mostly of thicker flakes that were calculated as one sheet, it was 0.34 eV off against 0.42, a gain that rests on one laboratory's series, with only 5 of 14 large calculated changes measured at half their size or more. One more measured contact gave no result, as its relaxation didn't settle. A later comparison, with one spectrum each of MoSSe, WSSe, PtTe₂, phosphorene, arsenene and PbI₂ (such as that of Sakano et al.), was worse: their hole barriers were 0.38 eV off (0.73 for phosphorene), and a change of channel 0.41 eV, against 0.73 for predicting none. Beyond those, only the dichalcogenides of Mo and W, PtSe₂, InSe and GaSe were compared. The other properties, the metallic compounds and most of the other contacts weren't.", "properties": {"electron barrier": {"bar": "missed, with an error of 0.23 eV in a change of contact in spectra, against 0.20 for predicting no change, though it met the bar in devices and, over all the spectra, for a change of channel", "least_change_taken_as_resolved": "0.45 eV"}, "hole barrier": {"bar": "missed, with an error of 0.23 eV in a change of contact in spectra, against 0.20 for predicting no change, though it met the bar in devices and, over all the spectra, for a change of channel", "least_change_taken_as_resolved": "0.45 eV"}}, "failed": {"a barrier's change between two contacts, against spectra": "an error in a change of 0.23 eV, against a bar of 0.40 and 0.20 for predicting no change, though it beat that against devices"}}, "limits": "This is an ideal, clean and static contact to an undoped sheet, unlike a metal that is evaporated straight onto one. The free sheet's edges are moved rigidly, which leaves out the contact's screening of the gap and the mixing of their states. Barriers read from transistors can be far lower. Only pure Fe, Co and Ni have spin, and no charge density wave is looked for, though a contact's free top layer can relax into one. The sheet can shift one thin slab's work function by up to about 0.3 eV.", "definitions": "The electron barrier is the sheet's conduction edge less the Fermi level, and the hole barrier the Fermi level less its valence edge. The spacing is between the two facing planes of atoms. The work of separation parts the two without letting either relax.", "free_sheet": {"structure": "MoSi₂N₄ type (α₁)", "lattice_A": [2.892, 2.892], "ionisation_energy_eV": 5.548, "electron_affinity_eV": 2.854}, "values": {"electron_barrier_eV": 1.233, "hole_barrier_eV": 1.461, "work_function_of_slab_underside_eV": 4.299, "vacuum_level_change_on_adding_sheet_eV": -0.211, "rigid_work_of_separation_J_per_m2": 0.242, "spacing_between_outer_planes_A": 3.561}, "cells": [{"contact_thickness": "6 planes", "contact_strains": [0.0024, 0.0024], "area_A2": 65.18, "weight": 0.5, "values": {"electron_barrier_eV": 1.222, "hole_barrier_eV": 1.472, "work_function_of_slab_underside_eV": 4.291, "vacuum_level_change_on_adding_sheet_eV": -0.212, "rigid_work_of_separation_J_per_m2": 0.24, "spacing_between_outer_planes_A": 3.552}, "largest_force_eV_per_A": 0.015, "structure_from_learned_potential": {"cell_A": [[8.676, 0.0, 0.0], [-4.338, 7.513, 0.0], [0.0, 0.0, 33.658]], "symbols": ["W", "N", "Si", "N", "N", "Si", "N", "W", "N", "Si", "N", "N", "Si", "N", "W", "N", "Si", "N", "N", "Si", "N", "W", "N", "Si", "N", "N", "Si", "N", "W", "N", "Si", "N", "N", "Si", "N", "W", "N", "Si", "N", "N", "Si", "N", "W", "N", "Si", "N", "N", "Si", "N", "W", "N", "Si", "N", "N", "Si", "N", "W", "N", "Si", "N", "N", "Si", "N", "Sb", "Sb", "Sb", "Sb", "Sb", "Sb", "Sb", "Sb", "Sb", "Sb", "Sb", "Sb", "Sb", "Sb", "Sb", "Sb", "Sb", "Sb", "Sb", "Sb", "Sb", "Sb", "Sb", "Sb"], "positions_A": [[0.67, 7.036, 23.154], [0.67, 8.706, 24.423], [0.67, 8.703, 26.149], [2.116, 7.869, 26.658], [0.671, 8.706, 21.883], [0.673, 8.706, 20.157], [2.119, 7.87, 19.652], [-0.774, 9.541, 23.155], [-0.775, 11.21, 24.423], [-0.776, 11.208, 26.149], [0.67, 10.373, 26.657], [-0.774, 11.21, 21.883], [-0.773, 11.21, 20.158], [0.671, 10.374, 19.648], [-2.221, 12.044, 23.154], [-2.222, 13.714, 24.424], [-2.222, 13.712, 26.15], [-0.776, 12.878, 26.658], [-2.221, 13.714, 21.884], [-2.219, 13.715, 20.161], [-0.774, 12.881, 19.651], [3.563, 7.036, 23.154], [3.562, 8.706, 24.423], [3.562, 8.703, 26.149], [5.008, 7.869, 26.657], [3.562, 8.706, 21.883], [3.564, 8.706, 20.158], [5.013, 7.873, 19.662], [2.117, 9.541, 23.152], [2.116, 11.21, 24.422], [2.116, 11.207, 26.148], [3.562, 10.373, 26.657], [2.117, 11.21, 21.876], [2.119, 11.21, 20.147], [3.567, 10.374, 19.647], [0.671, 12.044, 23.152], [0.67, 13.713, 24.423], [0.67, 13.712, 26.149], [2.116, 12.877, 26.657], [0.671, 13.714, 21.883], [0.673, 13.715, 20.158], [2.119, 12.883, 19.647], [6.455, 7.035, 23.155], [6.454, 8.705, 24.425], [6.454, 8.703, 26.15], [7.9, 7.869, 26.657], [6.455, 8.705, 21.892], [6.457, 8.706, 20.17], [7.9, 7.872, 19.661], [5.008, 9.541, 23.155], [5.007, 11.21, 24.423], [5.008, 11.207, 26.149], [6.454, 10.373, 26.658], [5.008, 11.21, 21.883], [5.011, 11.21, 20.158], [6.456, 10.373, 19.661], [3.562, 12.044, 23.152], [3.562, 13.713, 24.423], [3.562, 13.712, 26.149], [5.008, 12.878, 26.658], [3.562, 13.714, 21.883], [3.565, 13.715, 20.158], [5.011, 12.88, 19.65], [4.345, -0.014, 16.234], [2.163, 3.764, 16.236], [-0.022, -0.016, 16.235], [-2.173, 3.751, 16.222], [4.332, 5.0, 14.721], [6.502, 1.243, 14.72], [-0.001, 5.002, 14.72], [2.163, 1.243, 14.751], [2.169, 6.261, 12.385], [4.338, 2.504, 12.385], [-2.169, 6.261, 12.385], [0.0, 2.504, 12.385], [-2.169, 3.757, 10.888], [-4.338, 7.513, 10.888], [2.169, 3.757, 10.888], [0.0, 7.513, 10.888], [4.338, 5.009, 8.497], [6.507, 1.252, 8.497], [0.0, 5.009, 8.497], [2.169, 1.252, 8.497], [0.0, 2.504, 7.0], [-2.169, 6.261, 7.0], [4.338, 2.504, 7.0], [2.169, 6.261, 7.0]]}, "structure_after_dft": {"cell_A": [[8.676, 0.0, 0.0], [-4.338, 7.513, 0.0], [0.0, 0.0, 33.658]], "symbols": ["W", "N", "Si", "N", "N", "Si", "N", "W", "N", "Si", "N", "N", "Si", "N", "W", "N", "Si", "N", "N", "Si", "N", "W", "N", "Si", "N", "N", "Si", "N", "W", "N", "Si", "N", "N", "Si", "N", "W", "N", "Si", "N", "N", "Si", "N", "W", "N", "Si", "N", "N", "Si", "N", "W", "N", "Si", "N", "N", "Si", "N", "W", "N", "Si", "N", "N", "Si", "N", "Sb", "Sb", "Sb", "Sb", "Sb", "Sb", "Sb", "Sb", "Sb", "Sb", "Sb", "Sb", "Sb", "Sb", "Sb", "Sb", "Sb", "Sb", "Sb", "Sb", "Sb", "Sb", "Sb", "Sb"], "positions_A": [[0.66, 7.023, 23.17], [0.66, 8.693, 24.421], [0.66, 8.693, 26.155], [2.105, 7.858, 26.649], [0.66, 8.694, 21.919], [0.659, 8.693, 20.185], [2.106, 7.859, 19.689], [-0.786, 9.528, 23.171], [-0.786, 11.198, 24.421], [-0.786, 11.198, 26.155], [0.66, 10.363, 26.649], [-0.786, 11.198, 21.919], [-0.787, 11.197, 20.185], [0.658, 10.362, 19.689], [-2.232, 12.032, 23.17], [-2.232, 13.702, 24.421], [-2.232, 13.702, 26.155], [-0.787, 12.867, 26.649], [-2.233, 13.702, 21.917], [-2.232, 13.702, 20.182], [-0.786, 12.867, 19.69], [3.551, 7.023, 23.17], [3.551, 8.693, 24.421], [3.551, 8.693, 26.156], [4.997, 7.858, 26.649], [3.551, 8.694, 21.92], [3.552, 8.693, 20.186], [5.0, 7.86, 19.703], [2.105, 9.528, 23.17], [2.105, 11.198, 24.42], [2.105, 11.198, 26.155], [3.551, 10.363, 26.649], [2.105, 11.197, 21.915], [2.105, 11.198, 20.179], [3.553, 10.362, 19.69], [0.66, 12.032, 23.17], [0.659, 13.702, 24.421], [0.659, 13.702, 26.156], [2.105, 12.867, 26.649], [0.659, 13.701, 21.92], [0.66, 13.702, 20.186], [2.105, 12.87, 19.691], [6.443, 7.023, 23.172], [6.443, 8.693, 24.422], [6.443, 8.693, 26.156], [7.889, 7.858, 26.649], [6.443, 8.693, 21.925], [6.443, 8.693, 20.194], [7.886, 7.859, 19.702], [4.997, 9.528, 23.172], [4.997, 11.198, 24.421], [4.997, 11.198, 26.155], [6.443, 10.363, 26.649], [4.996, 11.198, 21.919], [4.997, 11.197, 20.186], [6.443, 10.36, 19.701], [3.551, 12.032, 23.17], [3.552, 13.702, 24.421], [3.551, 13.702, 26.156], [4.997, 12.867, 26.649], [3.551, 13.701, 21.92], [3.551, 13.702, 20.186], [4.996, 12.867, 19.689], [4.349, -0.004, 16.142], [2.17, 3.768, 16.143], [-0.011, -0.006, 16.14], [-2.17, 3.754, 16.144], [4.34, 5.007, 14.63], [6.506, 1.255, 14.628], [-0.002, 5.007, 14.634], [2.169, 1.253, 14.652], [2.169, 6.261, 12.339], [4.338, 2.504, 12.339], [-2.169, 6.261, 12.339], [0.0, 2.504, 12.339], [-2.169, 3.757, 10.846], [-4.338, 7.513, 10.846], [2.169, 3.757, 10.846], [0.0, 7.513, 10.846], [4.338, 5.009, 8.535], [6.507, 1.252, 8.535], [0.0, 5.009, 8.535], [2.169, 1.252, 8.535], [0.0, 2.504, 7.029], [-2.169, 6.261, 7.029], [4.338, 2.504, 7.029], [2.169, 6.261, 7.029]]}}, {"contact_thickness": "8 planes", "contact_strains": [0.0024, 0.0024], "area_A2": 65.18, "weight": 0.5, "values": {"electron_barrier_eV": 1.243, "hole_barrier_eV": 1.451, "work_function_of_slab_underside_eV": 4.307, "vacuum_level_change_on_adding_sheet_eV": -0.211, "rigid_work_of_separation_J_per_m2": 0.243, "spacing_between_outer_planes_A": 3.571}, "largest_force_eV_per_A": 0.026, "structure_from_learned_potential": {"cell_A": [[8.676, 0.0, 0.0], [-4.338, 7.513, 0.0], [0.0, 0.0, 37.547]], "symbols": ["W", "N", "Si", "N", "N", "Si", "N", "W", "N", "Si", "N", "N", "Si", "N", "W", "N", "Si", "N", "N", "Si", "N", "W", "N", "Si", "N", "N", "Si", "N", "W", "N", "Si", "N", "N", "Si", "N", "W", "N", "Si", "N", "N", "Si", "N", "W", "N", "Si", "N", "N", "Si", "N", "W", "N", "Si", "N", "N", "Si", "N", "W", "N", "Si", "N", "N", "Si", "N", "Sb", "Sb", "Sb", "Sb", "Sb", "Sb", "Sb", "Sb", "Sb", "Sb", "Sb", "Sb", "Sb", "Sb", "Sb", "Sb", "Sb", "Sb", "Sb", "Sb", "Sb", "Sb", "Sb", "Sb", "Sb", "Sb", "Sb", "Sb", "Sb", "Sb", "Sb", "Sb"], "positions_A": [[0.679, 7.043, 27.041], [0.679, 8.712, 28.312], [0.678, 8.71, 30.038], [2.124, 7.876, 30.546], [0.68, 8.714, 25.772], [0.682, 8.713, 24.046], [2.128, 7.878, 23.539], [-0.765, 9.548, 27.044], [-0.767, 11.218, 28.312], [-0.768, 11.215, 30.038], [0.679, 10.381, 30.545], [-0.765, 11.217, 25.772], [-0.764, 11.218, 24.046], [0.68, 10.382, 23.536], [-2.212, 12.052, 27.041], [-2.213, 13.721, 28.311], [-2.214, 13.719, 30.037], [-0.768, 12.885, 30.546], [-2.212, 13.722, 25.771], [-2.21, 13.722, 24.049], [-0.765, 12.888, 23.538], [3.572, 7.043, 27.042], [3.57, 8.712, 28.312], [3.57, 8.71, 30.038], [5.016, 7.876, 30.547], [3.57, 8.714, 25.772], [3.573, 8.714, 24.046], [5.022, 7.88, 23.552], [2.126, 9.548, 27.041], [2.124, 11.217, 28.31], [2.124, 11.215, 30.037], [3.57, 10.38, 30.545], [2.126, 11.217, 25.766], [2.128, 11.218, 24.037], [3.575, 10.382, 23.536], [0.68, 12.052, 27.041], [0.678, 13.721, 28.312], [0.678, 13.719, 30.038], [2.124, 12.885, 30.545], [0.68, 13.72, 25.772], [0.682, 13.722, 24.046], [2.127, 12.89, 23.536], [6.463, 7.042, 27.044], [6.462, 8.713, 28.314], [6.462, 8.71, 30.04], [7.908, 7.876, 30.546], [6.463, 8.713, 25.781], [6.465, 8.713, 24.061], [7.908, 7.88, 23.551], [5.016, 9.548, 27.044], [5.016, 11.218, 28.312], [5.016, 11.215, 30.038], [6.462, 10.381, 30.546], [5.016, 11.217, 25.772], [5.019, 11.218, 24.046], [6.465, 10.38, 23.551], [3.571, 12.052, 27.041], [3.571, 13.721, 28.312], [3.57, 13.719, 30.038], [5.016, 12.885, 30.546], [3.571, 13.72, 25.772], [3.573, 13.722, 24.046], [5.02, 12.888, 23.538], [4.347, -0.013, 20.12], [2.164, 3.765, 20.123], [-0.02, -0.014, 20.119], [-2.173, 3.753, 20.102], [4.33, 5.003, 18.6], [6.503, 1.243, 18.6], [0.0, 5.003, 18.601], [2.165, 1.245, 18.632], [2.169, 6.261, 16.285], [4.338, 2.504, 16.285], [-2.169, 6.261, 16.285], [0.0, 2.504, 16.285], [-2.169, 3.757, 14.791], [-4.338, 7.513, 14.791], [2.169, 3.757, 14.791], [0.0, 7.513, 14.791], [4.338, 5.009, 12.364], [6.507, 1.252, 12.364], [0.0, 5.009, 12.364], [2.169, 1.252, 12.364], [0.0, 2.504, 10.867], [-2.169, 6.261, 10.867], [4.338, 2.504, 10.867], [2.169, 6.261, 10.867], [-2.169, 3.757, 8.502], [-4.338, 7.513, 8.502], [2.169, 3.757, 8.502], [0.0, 7.513, 8.502], [2.169, 1.252, 7.0], [0.0, 5.009, 7.0], [6.507, 1.252, 7.0], [4.338, 5.009, 7.0]]}, "structure_after_dft": {"cell_A": [[8.676, 0.0, 0.0], [-4.338, 7.513, 0.0], [0.0, 0.0, 37.547]], "symbols": ["W", "N", "Si", "N", "N", "Si", "N", "W", "N", "Si", "N", "N", "Si", "N", "W", "N", "Si", "N", "N", "Si", "N", "W", "N", "Si", "N", "N", "Si", "N", "W", "N", "Si", "N", "N", "Si", "N", "W", "N", "Si", "N", "N", "Si", "N", "W", "N", "Si", "N", "N", "Si", "N", "W", "N", "Si", "N", "N", "Si", "N", "W", "N", "Si", "N", "N", "Si", "N", "Sb", "Sb", "Sb", "Sb", "Sb", "Sb", "Sb", "Sb", "Sb", "Sb", "Sb", "Sb", "Sb", "Sb", "Sb", "Sb", "Sb", "Sb", "Sb", "Sb", "Sb", "Sb", "Sb", "Sb", "Sb", "Sb", "Sb", "Sb", "Sb", "Sb", "Sb", "Sb"], "positions_A": [[0.668, 7.03, 27.049], [0.668, 8.7, 28.3], [0.668, 8.7, 30.034], [2.113, 7.865, 30.528], [0.669, 8.7, 25.8], [0.669, 8.7, 24.066], [2.115, 7.866, 23.57], [-0.778, 9.535, 27.051], [-0.778, 11.205, 28.3], [-0.779, 11.204, 30.034], [0.667, 10.369, 30.527], [-0.777, 11.205, 25.799], [-0.777, 11.205, 24.066], [0.667, 10.369, 23.57], [-2.224, 12.039, 27.049], [-2.224, 13.709, 28.3], [-2.224, 13.709, 30.034], [-0.779, 12.874, 30.528], [-2.224, 13.709, 25.797], [-2.223, 13.709, 24.062], [-0.776, 12.874, 23.57], [3.56, 7.03, 27.05], [3.559, 8.7, 28.3], [3.559, 8.7, 30.034], [5.005, 7.865, 30.528], [3.559, 8.701, 25.8], [3.561, 8.701, 24.067], [5.009, 7.867, 23.584], [2.114, 9.535, 27.05], [2.114, 11.204, 28.3], [2.113, 11.204, 30.034], [3.559, 10.369, 30.527], [2.114, 11.204, 25.796], [2.115, 11.205, 24.06], [3.562, 10.369, 23.571], [0.668, 12.039, 27.05], [0.667, 13.708, 28.3], [0.667, 13.708, 30.034], [2.113, 12.874, 30.527], [0.668, 13.708, 25.8], [0.669, 13.71, 24.067], [2.115, 12.877, 23.571], [6.452, 7.03, 27.052], [6.451, 8.7, 28.302], [6.451, 8.7, 30.035], [7.897, 7.865, 30.528], [6.452, 8.7, 25.806], [6.452, 8.701, 24.075], [7.896, 7.867, 23.582], [5.005, 9.535, 27.052], [5.005, 11.205, 28.3], [5.005, 11.204, 30.034], [6.451, 10.37, 30.528], [5.005, 11.205, 25.8], [5.007, 11.205, 24.066], [6.452, 10.367, 23.582], [3.56, 12.039, 27.05], [3.56, 13.708, 28.3], [3.559, 13.708, 30.034], [5.005, 12.874, 30.528], [3.56, 13.708, 25.8], [3.56, 13.71, 24.067], [5.006, 12.874, 23.57], [4.349, -0.004, 20.002], [2.17, 3.768, 20.003], [-0.011, -0.005, 20.0], [-2.17, 3.757, 20.009], [4.341, 5.007, 18.494], [6.506, 1.257, 18.492], [-0.002, 5.008, 18.496], [2.169, 1.253, 18.513], [2.169, 6.261, 16.2], [4.338, 2.504, 16.2], [-2.169, 6.261, 16.2], [0.0, 2.504, 16.2], [-2.169, 3.757, 14.702], [-4.338, 7.513, 14.702], [2.169, 3.757, 14.702], [0.0, 7.513, 14.702], [4.338, 5.009, 12.411], [6.507, 1.252, 12.411], [0.0, 5.009, 12.411], [2.169, 1.252, 12.411], [0.0, 2.504, 10.914], [-2.169, 6.261, 10.914], [4.338, 2.504, 10.914], [2.169, 6.261, 10.914], [-2.169, 3.757, 8.612], [-4.338, 7.513, 8.612], [2.169, 3.757, 8.612], [0.0, 7.513, 8.612], [2.169, 1.252, 7.108], [0.0, 5.009, 7.108], [6.507, 1.252, 7.108], [4.338, 5.009, 7.108]]}}], "run_times": ["starting structure from the learned potential PET-MAD, 2 runs (87 to 95 atoms): 59 to 64 s each on 16 vCPUs (AMD EPYC).", "r²SCAN+rVV10 relaxation in our DFT code, 2 runs (87 to 95 atoms): 913 to 1,071 s each on 16 vCPUs (Intel Xeon).", "r²SCAN+rVV10 single point in our DFT code, 2 runs (87 to 95 atoms): 143 to 226 s each on 60 vCPUs (AMD EPYC, Intel Xeon).", "r²SCAN+rVV10 single points on the whole and its two parts in our DFT code, 2 runs (87 to 95 atoms): 126 to 170 s each on 16 vCPUs (AMD EPYC)."]}